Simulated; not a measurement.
{"formula": "Fe6CoIr", "space_group": "Cmmm", "property": "Mössbauer parameters", "of": {"nucleus": "193Ir"}, "method": {"name": "r²SCAN", "program": "dft", "known_error": "These runs use the DFT code's usual PAW data, as the ground state did."}, "notes": ["The hyperfine field rests on the calculated magnetic order, leaves out its orbital and dipolar parts, which can be as large, and isn't given as a value. It has hardly been tested at this nucleus, and may be several times off.", "Spin–orbit coupling is left out, which can move the gradients at and beside Ir. In our tests it moved some heavy elements' by next to nothing, and Bi's in Bi₂Se₃ by over half.", "The gradients are those of the magnetic state, whose order, uneven filling of the orbitals or slight distortion can give a site a gradient or an asymmetry that the structure's symmetry forbids.", "The remaining notes are on the crystal's structure and ground state.", "r²SCAN puts the magnetic metals Cr, Fe and Co too low in energy beside many of their compounds, so one that has been made can seem unstable, most of all where that element is among its competing phases.", "The magnetic orders were compared without spin–orbit coupling, which is strong on Ir, and can change which is lowest.", "r²SCAN can give a metal moments that are too large, or that the real one lacks, and can choose the wrong order."], "structure": {"cell": {"a": 5.774, "b": 8.211, "c": 4.094}, "sites": [["Fe", "4e", 0.25, 0.25, 0], ["Fe", "4h", 0.2388, 0, 0.5], ["Fe", "4j", 0, 0.2521, 0.5], ["Co", "2a", 0, 0, 0], ["Ir", "2b", 0.5, 0, 0]], "relaxed_in": "r²SCAN", "starting_structure": "a calculated one from the Alexandria database"}, "values": {"sites": {"Ir": {"isomer_shift_mm_per_s": 1.02, "quadrupole_splitting_mm_per_s": 0.73, "Vzz_1e21_V_per_m2": 4.45, "asymmetry": 0.6, "Vzz_axis": "along a", "contact_hyperfine_field_T": null}}}, "ground_state": {"method": "r²SCAN", "program": "dft", "energy_above_hull_meV_per_atom": 4, "magnetic_order": "ferromagnetic"}, "notes_on_the_results": {"notes": ["The parameters are for atoms at rest. Velocities are for the γ ray of 73 keV. The splitting has the sign of eQVzz, for the ground level's tabulated quadrupole moment Q of +751 mb (Stone, IAEA, INDC(NDS)-0833, 2021).", "At Ir the calculation gives a contact hyperfine field of −157.0 T, counted as positive along the crystal's net spin moment.", "By Löwdin's projections in the DFT code, Ir's d orbitals hold 8.16 electrons, and dxy + dx²−y² − (dxz + dyz)/2 − dz² is +0.01, with z along the axis of Vzz. These counts move charge from anions to cations, so they compare only between sites with like neighbours, and to about 0.03 electron. A positive imbalance makes Vzz more positive, but uneven p orbitals, which aren't counted, often outweigh it.", "The isomer shift is against Ir metal, from the density at the nucleus by a straight line that is fitted to the measured shifts of 7 sites. So few sites make the known error itself unsure, and five of them are complex ions, which we calculated in salts of our own choice."]}, "run_times": {"this_property": ["r²SCAN single point with electric field gradients (8 atoms, 3,920 k-points, spin-polarised): 2.5 min on 16 vCPUs (Intel Xeon).", "r²SCAN single point with electric field gradients on a coarser k-mesh as a check (8 atoms, 1,936 k-points, spin-polarised): 39 s on 16 vCPUs (Intel Xeon).", "r²SCAN single point (8 atoms, 864 k-points, spin-polarised): 39 s on 16 vCPUs (AMD EPYC).", "Together these used 60 vCPU-minutes."]}}